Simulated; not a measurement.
{"material": "amorphous SiO₂/largely crystalline HfO₂ with an oxide layer of 75% Ta and 25% Ce", "family": "dipole layers between amorphous silica and largely crystalline hafnia", "design": {"dopant": "Ce", "codopant": "Ta", "share": 75}, "added_cations_1e14_per_cm2": {"Ce": 1.81, "Ta": 5.44}, "method": "Learned potentials made this structure. NEP89 quenched the two films, and PET-MAD relaxed them, and then, with every mass set to 25 u, melted the middle of the stack at 5000 K, held it at 3200 K for 4.5 ps, cooled it to 1400 K in 9 ps and then to 100 K, and relaxed it. r²SCAN at 500 eV (PAW, Γ point, dipole correction) then relaxed it for up to 12 steps, towards 0.12 eV/Å. Atoms tagged 0 stayed where the potentials put them, and those tagged 2 moved as one body. The undoped stacks' and crystalline oxides' values were calculated beforehand in the DFT code, with the same PAW files. A threshold shift is the vacuum step of a blank, which is the same stack with a layer of HfO₂, less this stack's.", "check_against_measurements": "This method missed its check: for six elements, differences between mean shifts were 0.32 V off, where 0.25 was allowed and predicting no change gives 0.44. That supports a large change's direction, and not its size. The other quantities are unchecked. No measured shift was compared for Ce.", "limits": "There is no silicon channel, gate metal or fixed charge, and the layer was put at the interface by hand. The potentials have no explicit long-range electrostatics. PET-MAD's energies favour large dipoles more than r²SCAN's do, so it probably exaggerates differences between layers. The slab's free faces can set its gap. The melt's height is fixed by an assumed volume for each oxide, which the added thickness mostly repeats.", "note": "This is one small glass. Its step scatters from glass to glass by 0.6 to 1.2 V, depending on the layer, so only the mean of many is a prediction. A state's shares are as the DFT code divides it among the atoms, and another division would give other shares.", "zero_of_the_shifts": "The blank only adds HfO₂ to HfO₂, which should shift nothing, yet its vacuum step lies 0.26 ± 0.05 V from that of the stack with no layer, for an unknown cause. So the zero of these shifts is unsure by about that much, and those from the blank were mostly more negative than the measured ones.", "threshold_shift_of_all_cells_V": {"mean": -0.377, "standard_error": 0.063, "cells": 125, "mean_from_the_stack_with_no_layer": -0.113}, "r2SCAN": {"vacuum_step_hafnia_less_silica_eV": -0.626, "slab_gap_eV": 1.237, "highest_filled_state_shares": {"Si": 0.0, "O": 0.95, "Hf": 0.05, "Ta": 0.0, "Ce": 0.0}, "lowest_empty_state_shares": {"Si": 0.0, "O": 0.05, "Hf": 0.0, "Ta": 0.0, "Ce": 0.95}, "threshold_shift_V": -0.792, "largest_force_left_eV_per_angstrom": 0.085, "dopants": {"Ce": {"effective_coordination_number": 4.41, "oxygen_bond_angstrom": 2.236, "share_of_its_oxygens_on_Si": 0.33, "share_of_its_oxygens_on_Hf": 0.33}, "Ta": {"effective_coordination_number": 5.13, "oxygen_bond_angstrom": 1.955, "share_of_its_oxygens_on_Si": 0.23, "share_of_its_oxygens_on_Hf": 0.42}}, "Si_O_Si_bridges": 43, "oxygens_on_one_Si": 10, "O_O_bonds": 0}, "structure_from_the_learned_potentials": {"cell_angstrom": [10.5, 10.5, 30.0], "elements": "Si O O Si Si Si Si O O Si Si O Si O O O O O O Si O O Si O O O O Si O Si O Si O O O O O O Si O O O Si O Si O Si Si O Si O Si Si O O Si O O O O O O O Si O Si O O O O O O O O O Hf Hf Hf O O O Hf O Hf O Hf O Hf Hf Hf O O O Hf O O Hf Hf O O Hf Hf O O O Hf O O Hf O O Hf O O O O O Hf Hf O O Hf O O Hf O O Hf Hf O O O O O O O O O O O Hf O O O O O O O O O Ta Ta O O O Ta O O O Ta O O O O Ce O O Ta O Ce Ta", "tags": "000110000011010101110110011001011111011101001111100011011110010010101010121212222212222122112112112121211122111211212122112212222111211211211122111111111111111111111111111", "positions_angstrom": [[0.76, 0.581, 6.036], [4.452, 4.374, 8.202], [8.65, 3.185, 6.925], [2.994, 3.329, 11.962], [8.882, 5.608, 10.029], [4.683, 7.5, 6.735], [5.706, 1.906, 6.128], [0.191, 9.733, 6.742], [2.17, 0.05, 5.383], [8.631, 1.666, 6.336], [4.842, 5.668, 11.73], [4.238, 6.806, 10.718], [9.533, 9.768, 7.885], [0.288, 6.436, 14.706], [4.379, 6.017, 6.122], [1.163, 6.753, 12.249], [1.183, 1.844, 6.961], [10.346, 1.234, 11.577], [8.276, 4.781, 11.308], [6.878, 0.756, 10.607], [5.341, 3.475, 5.864], [1.92, 8.074, 10.067], [6.994, 3.699, 11.351], [3.704, 10.429, 7.638], [3.813, 7.754, 8.091], [2.649, 8.705, 16.232], [10.04, 6.699, 10.308], [9.352, 4.511, 7.529], [2.787, 3.875, 6.225], [1.526, 7.046, 13.801], [4.206, 8.718, 5.745], [0.574, 5.187, 15.745], [10.216, 10.103, 9.316], [6.776, 3.323, 12.909], [9.553, 3.334, 13.255], [5.843, 0.703, 11.86], [7.197, 1.58, 5.585], [5.479, 6.168, 13.101], [3.198, 4.33, 9.2], [5.811, 4.708, 10.858], [8.646, 0.603, 7.578], [3.615, 3.561, 10.508], [1.56, 3.396, 7.172], [2.054, 3.38, 8.718], [3.169, 7.193, 9.518], [3.724, 4.67, 12.584], [0.637, 7.665, 11.03], [0.23, 2.336, 12.757], [0.905, 1.51, 13.969], [7.62, 7.162, 7.884], [9.89, 1.242, 5.342], [4.726, 0.668, 8.668], [4.223, 0.638, 11.684], [1.408, 3.293, 12.073], [8.622, 8.436, 7.881], [9.827, 10.368, 10.884], [7.608, 6.53, 9.42], [3.855, 0.837, 10.072], [3.644, 1.948, 12.485], [9.582, 4.357, 9.125], [0.354, 4.46, 6.893], [10.423, 9.02, 11.577], [4.675, 0.869, 5.408], [4.265, 4.461, 6.577], [8.204, 10.425, 10.949], [3.661, 10.243, 6.013], [2.487, 5.765, 9.219], [8.454, 5.859, 7.3], [5.146, 8.674, 17.243], [5.608, 1.663, 7.745], [6.089, 10.5, 9.384], [6.298, 7.531, 6.997], [7.729, 5.059, 20.661], [6.641, 1.671, 24.655], [10.136, 8.517, 20.955], [5.203, 1.67, 23.13], [2.106, 2.195, 15.37], [10.459, 5.165, 23.125], [6.316, 10.419, 22.843], [9.086, 5.164, 24.593], [3.79, 6.925, 22.65], [10.453, 1.67, 23.126], [2.808, 6.238, 14.311], [5.201, 8.671, 23.135], [3.788, 10.423, 22.647], [7.789, 10.418, 24.227], [9.048, 3.41, 22.642], [3.619, 7.031, 20.569], [7.791, 6.918, 24.228], [7.792, 3.415, 24.225], [10.248, 6.854, 19.011], [2.391, 8.64, 20.856], [3.83, 8.675, 24.607], [9.025, 3.435, 20.537], [4.938, 5.256, 21.032], [9.042, 6.92, 22.643], [3.387, 10.461, 20.588], [5.895, 1.675, 19.081], [1.389, 8.67, 24.654], [7.249, 7.331, 19.794], [2.539, 6.92, 24.232], [6.231, 5.297, 19.355], [6.324, 3.418, 22.834], [10.255, 1.872, 20.738], [1.319, 5.63, 17.086], [1.044, 5.251, 19.015], [1.075, 3.418, 22.834], [6.647, 5.166, 24.655], [1.046, 1.819, 19.055], [7.803, 2.856, 15.608], [7.294, 0.004, 19.006], [2.54, 3.418, 24.229], [2.151, 3.506, 18.974], [3.99, 3.352, 14.933], [1.068, 6.92, 22.841], [5.653, 10.079, 14.559], [1.066, 10.421, 22.841], [8.982, 6.811, 20.576], [2.536, 10.421, 24.231], [9.082, 8.67, 24.598], [5.006, 8.664, 20.93], [6.072, 8.804, 19.06], [3.832, 1.67, 24.604], [3.797, 3.416, 22.646], [3.559, 3.538, 20.517], [6.316, 6.921, 22.844], [1.395, 5.167, 24.655], [10.453, 8.67, 23.127], [5.208, 5.167, 23.131], [4.133, 5.757, 16.482], [5.0, 3.588, 19.076], [1.348, 1.78, 17.078], [9.038, 10.42, 22.641], [2.444, 5.378, 20.534], [5.009, 1.736, 20.965], [6.642, 8.669, 24.658], [10.128, 9.467, 17.972], [10.272, 5.101, 20.948], [1.389, 1.673, 24.656], [7.621, 2.76, 19.244], [0.854, 8.634, 19.368], [4.689, 10.466, 19.082], [3.835, 5.169, 24.6], [9.082, 1.665, 24.6], [1.92, 8.61, 13.858], [3.464, 0.634, 15.147], [9.542, 4.652, 16.12], [7.503, 8.502, 17.429], [7.298, 4.795, 17.725], [10.033, 3.782, 18.69], [3.597, 9.385, 14.46], [8.543, 10.241, 17.491], [3.719, 9.871, 12.531], [6.24, 4.831, 15.123], [7.523, 7.382, 14.772], [6.61, 8.644, 15.617], [2.424, 7.336, 18.684], [5.786, 1.683, 17.054], [1.352, 4.0, 15.041], [8.499, 3.424, 17.272], [4.882, 6.856, 18.909], [1.785, 10.434, 19.195], [9.124, 1.556, 17.565], [4.739, 7.879, 15.031], [8.094, 4.707, 14.121], [7.89, 10.244, 15.708], [2.484, 1.781, 20.663], [3.666, 7.464, 17.108], [7.168, 2.377, 10.406], [5.804, 1.777, 15.035], [4.441, 5.212, 14.636]]}, "structure_after_r2SCAN": {"cell_angstrom": [10.5, 10.5, 30.0], "elements": "Si O O Si Si Si Si O O Si Si O Si O O O O O O Si O O Si O O O O Si O Si O Si O O O O O O Si O O O Si O Si O Si Si O Si O Si Si O O Si O O O O O O O Si O Si O O O O O O O O O Hf Hf Hf O O O Hf O Hf O Hf O Hf Hf Hf O O O Hf O O Hf Hf O O Hf Hf O O O Hf O O Hf O O Hf O O O O O Hf Hf O O Hf O O Hf O O Hf Hf O O O O O O O O O O O Hf O O O O O O O O O Ta Ta O O O Ta O O O Ta O O O O Ce O O Ta O Ce Ta", "tags": "000110000011010101110110011001011111011101001111100011011110010010101010121212222212222122112112112121211122111211212122112212222111211211211122111111111111111111111111111", "positions_angstrom": [[0.76, 0.581, 6.036], [4.452, 4.374, 8.202], [8.65, 3.185, 6.925], [3.094, 3.407, 11.958], [8.946, 5.635, 10.035], [4.683, 7.5, 6.735], [5.706, 1.906, 6.128], [0.191, 9.733, 6.742], [2.17, 0.05, 5.383], [8.631, 1.666, 6.336], [4.938, 5.722, 11.7], [4.313, 6.836, 10.674], [9.533, 9.768, 7.885], [0.552, 6.646, 14.726], [4.379, 6.017, 6.122], [1.341, 6.901, 12.275], [1.183, 1.844, 6.961], [10.468, 1.238, 11.594], [8.364, 4.831, 11.338], [6.945, 0.826, 10.563], [5.341, 3.475, 5.864], [1.962, 8.113, 10.038], [7.096, 3.734, 11.376], [3.704, 10.429, 7.638], [3.813, 7.754, 8.091], [2.95, 8.901, 16.266], [10.129, 6.69, 10.352], [9.352, 4.511, 7.529], [2.787, 3.875, 6.225], [1.763, 7.255, 13.803], [4.206, 8.718, 5.745], [0.894, 5.392, 15.728], [10.244, 10.123, 9.3], [6.926, 3.366, 12.939], [9.692, 3.35, 13.234], [5.927, 0.83, 11.821], [7.197, 1.58, 5.585], [5.602, 6.278, 13.037], [3.2, 4.333, 9.199], [5.902, 4.722, 10.871], [8.646, 0.603, 7.578], [3.689, 3.592, 10.492], [1.56, 3.396, 7.172], [2.054, 3.38, 8.718], [3.196, 7.2, 9.518], [3.822, 4.752, 12.569], [0.71, 7.709, 11.036], [0.379, 2.355, 12.75], [1.086, 1.624, 13.999], [7.62, 7.162, 7.884], [9.89, 1.242, 5.342], [4.726, 0.668, 8.668], [4.315, 0.728, 11.69], [1.507, 3.347, 12.038], [8.622, 8.436, 7.881], [9.89, 10.406, 10.874], [7.667, 6.554, 9.433], [3.889, 0.869, 10.081], [3.74, 2.035, 12.5], [9.582, 4.357, 9.125], [0.354, 4.46, 6.893], [10.455, 9.046, 11.564], [4.675, 0.869, 5.408], [4.265, 4.461, 6.577], [8.269, 10.5, 10.93], [3.661, 10.243, 6.013], [2.499, 5.771, 9.257], [8.454, 5.859, 7.3], [5.473, 8.958, 17.202], [5.608, 1.663, 7.745], [6.12, 10.532, 9.379], [6.298, 7.531, 6.997], [8.171, 5.371, 20.613], [7.096, 2.009, 24.633], [10.559, 8.847, 20.904], [5.658, 2.008, 23.107], [2.354, 2.379, 15.328], [10.913, 5.504, 23.103], [6.77, 10.757, 22.82], [9.54, 5.502, 24.571], [4.244, 7.264, 22.628], [10.908, 2.008, 23.104], [3.071, 6.452, 14.282], [5.655, 9.01, 23.113], [4.242, 10.761, 22.625], [8.243, 10.757, 24.205], [9.502, 3.748, 22.62], [4.03, 7.341, 20.563], [8.246, 7.256, 24.205], [8.246, 3.753, 24.203], [10.651, 7.153, 18.985], [2.805, 8.941, 20.807], [4.284, 9.013, 24.585], [9.46, 3.754, 20.526], [5.386, 5.596, 21.006], [9.496, 7.258, 22.62], [3.808, 10.754, 20.577], [6.319, 1.976, 19.072], [1.844, 9.008, 24.632], [7.662, 7.645, 19.752], [2.993, 7.258, 24.21], [6.66, 5.646, 19.344], [6.779, 3.756, 22.812], [10.716, 2.212, 20.742], [1.667, 5.83, 17.051], [1.468, 5.562, 19.019], [1.529, 3.756, 22.812], [7.101, 5.504, 24.633], [1.498, 2.145, 19.087], [8.109, 3.107, 15.629], [7.701, 0.274, 18.934], [2.995, 3.756, 24.206], [2.598, 3.834, 18.97], [4.249, 3.504, 14.923], [1.522, 7.258, 22.819], [5.893, 10.318, 14.532], [1.52, 10.759, 22.819], [9.404, 7.138, 20.552], [2.991, 10.759, 24.209], [9.536, 9.008, 24.575], [5.43, 8.973, 20.895], [6.451, 9.103, 19.009], [4.286, 2.009, 24.581], [4.251, 3.754, 22.624], [4.011, 3.865, 20.501], [6.771, 7.259, 22.821], [1.849, 5.505, 24.632], [10.907, 9.009, 23.105], [5.662, 5.505, 23.108], [4.459, 5.961, 16.447], [5.462, 3.899, 19.08], [1.72, 2.085, 17.089], [9.492, 10.759, 22.618], [2.876, 5.684, 20.552], [5.477, 2.051, 20.947], [7.096, 9.007, 24.635], [10.508, 9.727, 17.894], [10.709, 5.426, 20.913], [1.843, 2.011, 24.634], [8.086, 2.992, 19.237], [1.255, 8.942, 19.309], [5.107, 10.77, 19.068], [4.29, 5.507, 24.577], [9.536, 2.003, 24.578], [2.103, 8.819, 13.911], [3.708, 0.82, 15.136], [9.87, 4.858, 16.094], [7.847, 8.759, 17.352], [7.677, 5.034, 17.727], [10.445, 4.06, 18.667], [3.817, 9.564, 14.49], [8.913, 10.487, 17.41], [3.886, 9.948, 12.542], [6.49, 4.991, 15.045], [7.772, 7.624, 14.715], [6.901, 8.902, 15.575], [2.793, 7.558, 18.669], [6.091, 1.952, 17.047], [1.631, 4.2, 14.97], [8.883, 3.664, 17.294], [5.268, 7.162, 18.858], [2.186, 10.749, 19.189], [9.482, 1.798, 17.487], [5.023, 8.098, 15.02], [8.359, 4.81, 14.114], [8.157, 10.532, 15.645], [2.952, 2.096, 20.642], [4.041, 7.677, 17.095], [7.271, 2.444, 10.384], [6.12, 1.975, 15.024], [4.658, 5.364, 14.613]]}, "run_times": ["melt and quench of 2 cells with the learned potential PET-MAD, 64 runs (171 atoms): 2,213 to 5,624 s each on 4 vCPUs (AMD EPYC, Intel Xeon).", "r²SCAN relaxation, 128 runs (171 atoms): 453 to 12,162 s each on 16 vCPUs (AMD EPYC, Intel Xeon).", "HSE06 single point, 4 runs (171 atoms): 829 to 1,451 s each on 16 vCPUs (Intel Xeon)."]}